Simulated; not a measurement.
{"formula": "Sc6Fe2Te", "space_group": "Immm", "property": "magnetocrystalline anisotropy and orbital moments", "method": {"name": "r²SCAN with spin–orbit coupling, in the projected form, by second variation, summed by tetrahedra", "program": "dft", "known_error": "On 20 ferromagnetic metals in our tests, given their measured structures and orders, it had the measured easy direction for 16 and the anisotropy constant within a factor of two for 10, but another order can reverse its sign. r²SCAN has no unique form for spins that can tilt. On 60 random magnets with small cells, in the DFT code but with smearing, older PAW data and coarser k-meshes, the spin–orbit part in its multicollinear form, which we trust less, differed from the projected form's by a median of 21%, and had the other sign for 6. In the projected form, second variation came within 10% of self-consistent runs for 56 of the 58 of those that had both."}, "notes": ["The anisotropy is for 0 K, and includes the dipolar energy. We haven't tested the orbital moments against measurements.", "An element's sites are numbered as they come in the structure.", "The remaining notes are on the crystal's structure and ground state.", "r²SCAN can give a metal moments that are too large, or that the real one lacks, and can choose the wrong order."], "structure": {"cell": {"a": 8.897, "b": 9.06, "c": 9.431}, "sites": [["Sc", "8l", 0, 0.1987, 0.1844], ["Sc", "8m", 0.2828, 0, 0.24], ["Sc", "8n", 0.3153, 0.2802, 0], ["Fe", "4e", 0.1261, 0, 0], ["Fe", "4i", 0, 0, 0.3862], ["Te", "2b", 0, 0.5, 0.5], ["Te", "2d", 0.5, 0, 0.5]], "relaxed_in": "r²SCAN", "starting_structure": "a calculated one from the Alexandria database"}, "values": {"anisotropy_constant_MJ_per_m3": 0.022, "anisotropy_energy_meV_per_magnetic_atom": 0.013, "easy_axis": "b", "hard_axis": "c", "direction_is_clear_of_the_k_point_error": true, "spin_magnetisation_T": 0.07, "orbital_moments_μB": {"spins along b": {"Sc1": 0.001, "Sc2": -0.003, "Fe1": 0.045, "Fe2": 0.043, "Te2": 0.002}, "spins along a": {"Sc1": -0.005, "Sc2": -0.003, "Fe1": 0.043, "Fe2": 0.045, "Te2": 0.002}}}, "ground_state": {"method": "r²SCAN", "program": "dft", "energy_above_hull_meV_per_atom": 123, "magnetic_order": "ferromagnetic"}, "notes_on_the_results": {"notes": ["Spin–orbit coupling is added to the collinear state by second variation. In r²SCAN the spin moments within atomic spheres are Sc1 −0.27, Sc2 −0.27, Sc3 −0.28, Fe1 2.24, Fe2 1.98 μB.", "The easiest direction is b. Spins along a cost 0.0128 meV per magnetic atom more, and along c, the hardest, 0.0242. The barrier between the first two is K = 0.0216 MJ/m³, to within about 0.0082 from the k-points and how they are summed.", "In meV per magnetic atom, the energy along a less that along b is made of +0.0258 from spin–orbit coupling in second variation with smearing, +0.0098 from removing the smearing and −0.0228 from the dipolar fields between the atoms (without a sample's shape). Half the change in each element's spin–orbit energy is Sc +0.0059, Fe +0.0246, Te −0.0044. That splits what two elements cause together equally between them, and would add up to the first part if second order were exact.", "Orbital moments are means over a site's atoms, projected on orthogonalised (Löwdin) atomic orbitals, in second variation, and positive where parallel to the atom's spin.", "The anisotropy field 2|K|/M would be 0.80 T and the hardness 2.42, but no field, magnetic hardness or energy product is given as a value where μ₀M is under 0.2 T.", "The dipolar part is summed over the spin density of the run without spin–orbit coupling. It leaves out each atom's field on itself, taking an atom to be all the points that lie nearest to it. With touching spheres as the atoms, it would be −0.0267 meV per magnetic atom, in place of −0.0228.", "In its projected form, r²SCAN sees the spin density only along the direction that is being tested, so a tilt of the spins away from that direction has no exchange field.", "The finest k-mesh has 864 points. The directions' energies are summed on it by tetrahedra, which have no smearing but converge more slowly with the k-mesh. The density, the spin and orbital moments and the elements' shares have a Gaussian smearing of 0.1 eV. The PAW data and the cutoff, of 561 eV, are the defaults of the DFT code."]}, "run_times": {"this_property": ["r²SCAN single point (18 atoms, 108 k-points, spin-polarised): 57 s on 8 vCPUs (Intel Xeon).", "NumPy and SciPy, dipolar sum over the spin density: 15 s on 8 vCPUs (Intel Xeon).", "r²SCAN single point with force-theorem magnetic anisotropy, continued from the converged state (18 atoms, 108 k-points, 864-point k-mesh for the non-self-consistent bands, spin-polarised): 6.0 min on 8 vCPUs (Intel Xeon).", "Together these used 58 vCPU-minutes."]}}